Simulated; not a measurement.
{"formula": "CoTe", "space_group": "R3m", "property": "relaxed structure and formation energy", "method": {"name": "r²SCAN", "program": "dft", "known_error": "On magnetic metals in our tests, it missed measured formation enthalpies by 0.08 eV per atom and volumes by 2% on average. Its competing phases and elements may have used any of our builds. Put on one zero, their energies agreed within 0.13 meV per atom in nine of ten, but about one magnetic run in fifty ended in another state."}, "notes": ["A learned potential took the relaxation's first steps, and DFT finished it. No distortion of lower symmetry was looked for, except any that an order of spins or orbitals brings, so the crystal may be unstable against one.", "The values with spin–orbit coupling rest on a further run, with no atom moved and the spins started along c. All the others leave it out.", "The hull is built from a list of measured and predicted phases of these elements, in the same method. Most of those were relaxed by a learned potential and then loosely by DFT, which in a few left the potential's cell as it was.", "In our tests the cohesive energies of 22 transition metals missed by 0.4 eV per atom on average, and a compound carries its elements' errors in proportion.", "The states at the Fermi level are averaged over about 0.1 eV.", "The formation energy is relative to ferromagnetic fcc Co (lower in r²SCAN than its usual form) and trigonal Te.", "r²SCAN can give a metal moments that are too large, or that the real one lacks, and can choose the wrong order.", "r²SCAN puts the magnetic metals Cr, Fe and Co too low in energy beside many of their compounds, so this crystal's energy above the hull may be too high."], "caution": "Some of these results are doubtful; see the notes after them.", "values": {"formation_energy_eV_per_atom": 0.03, "energy_above_hull_meV_per_atom": 155, "cohesive_energy_eV_per_atom": 3.47, "band_gap_eV": 0.0, "states_at_fermi_level_per_eV_per_atom": 0.86, "unenhanced_sommerfeld_coefficient_mJ_per_K2_per_mol_of_atoms": 2.02, "density_g_per_cm3": 8.08, "volume_Å3_per_atom": 19.16, "magnetic_order": "antiferromagnetic", "kind_of_order_is_decided_in_this_method": false, "net_moment_μB_per_formula_unit": 0.0, "formation_energy_with_spin_orbit_eV_per_atom": 0.036, "band_gap_with_spin_orbit_eV": 0.0, "states_at_fermi_level_with_spin_orbit_per_eV_per_atom": 0.81, "dimensions_of_bonding": 3, "is_polar": true, "nearest_neighbours_Å": {"Co–Co": 2.47, "Co–Te": 2.54}, "neighbours": {"Co": "2 Co at 2.47 Å and 5 Te (2 at 2.54, 1 at 2.60 and 2 at 2.63 Å)", "Te": "5 Co (2 at 2.54, 1 at 2.60 and 2 at 2.63 Å)"}, "lowest_mixture_of_other_formulas": [{"formula": "CoTe2", "space_group": "Pnnm", "share_of_atoms": 0.75, "formation_energy_eV_per_atom": -0.167, "structure_is_from": "the Materials Project"}, {"formula": "Co", "share_of_atoms": 0.25}], "energy_above_that_mixture_meV_per_atom": 155}, "measured": ["Measured on CoTe (B8, P63/mmc): density 8.77 g/cm³.", "Measured on CoTe (hexagonal, P63/mmc): density 8.8 g/cm³ (298 K).", "Measured on CoTe (NiAs type, P63/mmc): formation enthalpy -37.6 kJ/mol (298 K)."], "structure": {"cell": {"a": 10.504, "c": 3.61}, "sites": [["Co", "9b", 0.0785, 0.9215, 0], ["Te", "9b", 0.2185, 0.7815, 0.1491]], "relaxed_in": "r²SCAN", "before_relaxation": {"source": "a calculated one from the Open Quantum Materials Database", "space_group": "R3m", "cell": {"a": 10.405, "c": 3.549}, "sites": [["Co", "9b", 0.0799, 0.9201, 0], ["Te", "9b", 0.2179, 0.7821, 0.1461]]}}, "notes_on_the_results": {"notes": ["Through its 5 Te, Co shares edges with 4 Co, and corners with 12 Co (Co–Te–Co 113 to 131°).", "Another structure of this formula, one from the Materials Project in space group P6_3/mmc, lies 69 meV per atom below the crystal. That structure has a formation energy of −0.040 eV per atom and 18.7 Å³ per atom, and is listed with 4 atoms in its primitive cell. On its own mesh of k-points, that structure's gap is zero in r²SCAN (a full calculation may find another magnetic order, and a gap that differs by about 1 eV). The Materials Project or the COD lists a sample in that space group.", "The magnetic order is undecided, since the lowest states are too close to rank with confidence."]}, "run_times": {"relaxation_and_ground_state": ["The learned potential PET-OMat, first guess at the structure, which DFT may not use (6 atoms): 14 s on 4 vCPUs (Intel Xeon).", "r²SCAN single point, 10 runs: from 14 s (6 atoms, 432 k-points, light settings) to 90 s (6 atoms, 896 k-points, spin-polarised) on 4 vCPUs (Intel Xeon), summing to 7.1 min.", "r²SCAN single point, 13 runs (spin-polarised): from 20 s (12 atoms, 6×6×6 k-mesh, light settings) to 1.9 min (24 atoms, 108 k-points, light settings) on 16 vCPUs (Intel Xeon), summing to 7.9 min.", "r²SCAN relaxation, 5 runs (spin-polarised): from 22 s (6 atoms, 360 k-points, 6 steps) to 50 s (12 atoms, 180 k-points, 9 steps) on 16 vCPUs (Intel Xeon), summing to 2.5 min.", "r²SCAN single point with band energies (12 atoms, 448 k-points, bands at 116 k-points, spin-polarised): 45 s on 16 vCPUs (Intel Xeon).", "r²SCAN single point with density of states (12 atoms, 100 k-points, 800-point k-mesh for the density of states, spin-polarised): 21 s on 16 vCPUs (AMD EPYC).", "r²SCAN+SOC single point with density of states (12 atoms, 100 k-points, 800-point k-mesh for the density of states): 2.1 min on 16 vCPUs (Intel Xeon).", "Together these used 4.1 vCPU-hours."]}}